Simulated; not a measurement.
{"formula": "K3MnCrO8", "space_group": "R3m", "property": "electric field gradients and quadrupole couplings", "method": {"name": "r²SCAN", "program": "dft", "known_error": "In our tests on 74 crystals, 83 quadrupole couplings of various elements lay typically 10% from the measured ones, and within 25% four times in five, though small ones can be far off."}, "notes": ["The gradients are for atoms at rest. Vzz is the tensor's principal value of largest size. A coupling is the size of eQVzz/h, for the isotope's tabulated quadrupole moment Q (Stone, IAEA, INDC(NDS)-0833, 2021). A site's number counts its element's sites in the structure's order."], "values": {"sites": {"K1": {"Vzz_1e21_V_per_m2": -2.54, "asymmetry": 0.0, "isotope": "39K", "quadrupole_coupling_size_MHz": 3.7, "highest_NQR_line_MHz": 1.85}, "K2": {"Vzz_1e21_V_per_m2": -2.78, "asymmetry": 0.0, "isotope": "39K", "quadrupole_coupling_size_MHz": 4.05, "highest_NQR_line_MHz": 2.03}, "K3": {"Vzz_1e21_V_per_m2": 0.37, "asymmetry": 0.0, "isotope": "39K", "quadrupole_coupling_size_MHz": 0.546, "highest_NQR_line_MHz": 0.273}, "Mn": {"Vzz_1e21_V_per_m2": -0.38, "asymmetry": 0.0, "Vzz_axis": "along c (towards a neighbouring O)", "isotope": "55Mn", "quadrupole_coupling_size_MHz": 3.04, "highest_NQR_line_MHz": 0.912}, "Cr": {"Vzz_1e21_V_per_m2": -0.94, "asymmetry": 0.0, "isotope": "53Cr", "quadrupole_coupling_size_MHz": 3.41, "highest_NQR_line_MHz": 1.7}, "O1": {"Vzz_1e21_V_per_m2": 4.79, "asymmetry": 0.0, "isotope": "17O", "quadrupole_coupling_size_MHz": 2.97, "highest_NQR_line_MHz": 0.89}, "O2": {"Vzz_1e21_V_per_m2": 2.81, "asymmetry": 0.0, "isotope": "17O", "quadrupole_coupling_size_MHz": 1.74, "highest_NQR_line_MHz": 0.522}, "O3": {"Vzz_1e21_V_per_m2": 3.07, "asymmetry": 0.33, "isotope": "17O", "quadrupole_coupling_size_MHz": 1.9, "highest_NQR_line_MHz": 0.559}, "O4": {"Vzz_1e21_V_per_m2": 5.23, "asymmetry": 0.22, "isotope": "17O", "quadrupole_coupling_size_MHz": 3.24, "highest_NQR_line_MHz": 0.963}}}, "structure": {"cell": {"a": 5.755, "c": 21.16}, "sites": [["K", "3a", 0, 0, 0], ["K", "3a", 0, 0, 0.1935], ["K", "3a", 0, 0, 0.4054], ["Mn", "3a", 0, 0, 0.6066], ["Cr", "3a", 0, 0, 0.7921], ["O", "3a", 0, 0, 0.5316], ["O", "3a", 0, 0, 0.8696], ["O", "9b", 0.1547, 0.8453, 0.7653], ["O", "9b", 0.1821, 0.8179, 0.2984]], "relaxed_in": "r²SCAN", "starting_structure": "a calculated one from the Materials Project"}, "ground_state": {"method": "r²SCAN", "program": "dft", "energy_above_hull_meV_per_atom": 8, "magnetic_order": "none"}, "notes_on_the_results": {"notes": ["By Löwdin's projections, Mn's d orbitals hold 5.16 electrons, and dxy + dx²−y² − (dxz + dyz)/2 − dz² is −0.01, with z along the axis of Vzz. These counts move charge from anions to cations, so they compare only between sites with like neighbours, and to about 0.03 electron. A positive imbalance makes Vzz more positive, but uneven p orbitals, which aren't counted, often outweigh it.", "The remaining notes are on the crystal's structure and ground state.", "At its size, the gap in r²SCAN is typically 20 to 40% too narrow, by our tests, and can be under half the real one."]}, "run_times": {"this_property": ["r²SCAN single point with electric field gradients (13 atoms, 196 k-points): 20 s on 4 vCPUs (AMD EPYC).", "r²SCAN single point (13 atoms, 196 k-points): 24 s on 4 vCPUs (AMD EPYC).", "Together these used 2.9 vCPU-minutes."]}}